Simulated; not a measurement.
{"material": "amorphous Mg₀.₆Al₀.₄O₁.₂ on 4H-SiC", "family": "amorphous insulators on GaN and silicon carbide", "design": {"channel": "4H-SiC", "host": "Mg", "guest": "Al", "share": 0.4, "nitrogen": 0}, "what": "one cell of amorphous Mg₀.₆Al₀.₄O₁.₂", "formula": "Al24Mg36O72", "method": "Quenched from the melt with the learned potential PET-MAD, which also gave the vibrations, and relaxed with its cell in r²SCAN (our DFT code). The gap with vibrations is from one snapshot, so its difference from the gap at rest is noisy. A gap is at Γ. It passes over one filled level for every 20 anions, and up to as many empty ones that are spread over fewer than ten atoms. The optical permittivity is from r²SCAN in VASP.", "check_against_measurements": {"summary": "Barriers for holes were compared with 18 photoemission values from three groups, mostly of simple oxides on GaN. A change of insulator within one group's values was 0.63 eV off, against 1.03 eV for predicting no change, but among the metal oxides alone it was hardly better than predicting no change. Barriers for electrons failed the same check (1.6 eV off, no better than no change), and oxynitrides, the interface's own dipole and the other properties are unchecked.", "properties": {"barrier for holes": {"bar": "missed, with an error in a change of 0.63 eV, where 0.5 was allowed and predicting no change gives 1.03", "least_change_taken_as_resolved": "0.65 eV"}}, "failed": {"barrier for electrons": "an error in a change of 1.63 eV, against a bar of 0.50 and 1.60 for predicting no change"}}, "known_limit": "Against 12 measured cases on GaN and SiC, ten of this method's conduction edges were within about 0.8 eV, as often high as low. MgO's was about 3 eV too low, and that of an oxide of Al and Ti 1.5 eV too high. So a change in the barrier for electrons between insulators was no better than predicting none.", "caveats": ["By our own rule, a cell is partly crystallised if its cations' strongest Bragg peak is over half a perfect crystal's. Glassy ones have 0.15 to 0.4 of it, and some lie between.", "The hybrid's gaps of these glasses can miss those of real films by about 2 eV either way. Silica's is 9.9 eV against a measured 8.9 (Afanas'ev and Stesmans, 2000), and MgO's barriers on GaN are 2.3 eV for holes and 0.1 for electrons, against a measured 1.2 and 2.8 (Supardan and colleagues, 2019)."], "quench_ps": 14.7, "partly_crystallised": false, "density_g_cm3": 2.844, "optical_permittivity_zz": 2.712, "gap_ev": {"r2scan": 3.827, "hse06": 4.848, "dielectric_dependent_pbe0": 6.719, "dielectric_dependent_pbe0_with_vibrations": 6.356}, "cations": {"Al": {"anions_around": 4.125, "median_bond_angstrom": 1.771}, "Mg": {"anions_around": 4.611, "median_bond_angstrom": 2.028}}, "largest_force_left_ev_angstrom": 0.033, "structure_from_learned_potential": {"lattice_angstrom": [[11.688, 0.0, 0.0], [0.0, 11.688, 0.0], [0.0, 0.0, 11.688]], "sites_fractional": [["Mg", 0.7905, 0.8434, 0.623], ["O", 0.9435, 0.6081, 0.1356], ["Al", 0.0467, 0.6684, 0.0469], ["O", 0.3444, 0.4989, 0.8738], ["O", 0.6109, 0.3585, 0.9937], ["O", 0.8851, 0.9195, 0.7683], ["Mg", 0.42, 0.0637, 0.8511], ["O", 0.2214, 0.7812, 0.4061], ["O", 0.8831, 0.9583, 0.5095], ["Al", 0.352, 0.0312, 0.5841], ["Mg", 0.6066, 0.0042, 0.7107], ["O", 0.793, 0.5035, 0.4137], ["Al", 0.2728, 0.857, 0.7808], ["Mg", 0.8261, 0.7814, 0.8695], ["Mg", 0.681, 0.1111, 0.2477], ["Al", 0.073, 0.5018, 0.6304], ["Al", 0.4746, 0.2395, 0.6564], ["O", 0.125, 0.8709, 0.791], ["O", 0.9724, 0.6892, 0.3977], ["Mg", 0.2828, 0.3891, 0.7518], ["O", 0.8035, 0.2786, 0.5507], ["Al", 0.1438, 0.2215, 0.2623], ["Al", 0.6215, 0.9453, 0.0021], ["Al", 0.3989, 0.598, 0.7569], ["Al", 0.1197, 0.6663, 0.4147], ["O", 0.2833, 0.9086, 0.6391], ["O", 0.838, 0.325, 0.798], ["Mg", 0.5137, 0.3579, 0.3828], ["O", 0.3345, 0.9171, 0.2172], ["O", 0.4878, 0.6897, 0.8513], ["O", 0.1241, 0.2533, 0.9362], ["Al", 0.8856, 0.4719, 0.135], ["O", 0.3996, 0.978, 0.4521], ["O", 0.9186, 0.3821, 0.2546], ["Mg", 0.0395, 0.4228, 0.3628], ["O", 0.4106, 0.6781, 0.5119], ["O", 0.7477, 0.104, 0.7046], ["O", 0.6088, 0.3018, 0.6834], ["O", 0.3083, 0.7129, 0.0128], ["Mg", 0.6845, 0.5411, 0.2901], ["Al", 0.287, 0.565, 0.997], ["Mg", 0.8986, 0.0449, 0.6485], ["Mg", 0.5799, 0.7162, 0.5581], ["O", 0.0004, 0.5663, 0.7444], ["O", 0.2514, 0.0778, 0.8164], ["Mg", 0.2654, 0.7398, 0.5778], ["Mg", 0.2684, 0.7646, 0.1709], ["Mg", 0.6454, 0.337, 0.1677], ["O", 0.5371, 0.5936, 0.0488], ["O", 0.8562, 0.1326, 0.3351], ["O", 0.2732, 0.1456, 0.2868], ["O", 0.3423, 0.4348, 0.3841], ["O", 0.3779, 0.1682, 0.9981], ["O", 0.024, 0.1437, 0.6793], ["Mg", 0.0912, 0.9454, 0.1593], ["Al", 0.8391, 0.4249, 0.5318], ["Mg", 0.1515, 0.0357, 0.6939], ["O", 0.3547, 0.4966, 0.6447], ["O", 0.3999, 0.2765, 0.7814], ["O", 0.1332, 0.3714, 0.6841], ["O", 0.5947, 0.0312, 0.8807], ["Mg", 0.6154, 0.4599, 0.6246], ["O", 0.7369, 0.4835, 0.133], ["Mg", 0.3268, 0.0716, 0.1432], ["O", 0.7665, 0.689, 0.2885], ["Mg", 0.4636, 0.3074, 0.9309], ["Al", 0.2544, 0.4633, 0.2617], ["Mg", 0.9977, 0.2485, 0.8118], ["O", 0.7598, 0.8967, 0.9692], ["Mg", 0.097, 0.2484, 0.5698], ["Mg", 0.9311, 0.7393, 0.2409], ["O", 0.0769, 0.9925, 0.3245], ["O", 0.1243, 0.2775, 0.4039], ["Al", 0.5489, 0.9513, 0.4569], ["O", 0.099, 0.7725, 0.1488], ["O", 0.9715, 0.9666, 0.0489], ["O", 0.1736, 0.3551, 0.1933], ["O", 0.2778, 0.704, 0.7495], ["O", 0.5497, 0.5964, 0.6866], ["O", 0.7186, 0.5698, 0.8881], ["O", 0.5482, 0.49, 0.4789], ["O", 0.9841, 0.737, 0.9256], ["Mg", 0.7287, 0.1811, 0.442], ["O", 0.5426, 0.4625, 0.2442], ["Al", 0.4278, 0.779, 0.9514], ["Al", 0.7516, 0.2572, 0.6937], ["Al", 0.9313, 0.9964, 0.3697], ["Mg", 0.852, 0.4962, 0.7926], ["O", 0.7746, 0.4925, 0.6459], ["O", 0.1439, 0.6189, 0.5584], ["O", 0.9286, 0.3952, 0.0143], ["O", 0.9882, 0.4357, 0.5225], ["O", 0.8987, 0.1469, 0.9162], ["Al", 0.8299, 0.6483, 0.4224], ["Mg", 0.5019, 0.8539, 0.2021], ["O", 0.655, 0.0357, 0.4007], ["Al", 0.6489, 0.5074, 0.0087], ["O", 0.4639, 0.0842, 0.6738], ["O", 0.6506, 0.9899, 0.1444], ["Al", 0.233, 0.1483, 0.9448], ["O", 0.0225, 0.1861, 0.1808], ["O", 0.4146, 0.6966, 0.2356], ["O", 0.5229, 0.8432, 0.0417], ["Al", 0.6262, 0.6562, 0.8007], ["Mg", 0.7254, 0.8411, 0.3571], ["O", 0.441, 0.2605, 0.5124], ["O", 0.8638, 0.8982, 0.2705], ["Al", 0.8902, 0.2355, 0.2284], ["O", 0.3803, 0.8976, 0.8722], ["O", 0.7143, 0.7624, 0.7525], ["Mg", 0.0903, 0.6963, 0.7938], ["O", 0.7452, 0.7368, 0.5058], ["O", 0.2353, 0.1232, 0.5581], ["Mg", 0.0076, 0.9068, 0.898], ["Mg", 0.0954, 0.3853, 0.0389], ["Mg", 0.2953, 0.2357, 0.4369], ["Mg", 0.0192, 0.1262, 0.028], ["Mg", 0.2434, 0.9765, 0.3597], ["O", 0.5542, 0.8332, 0.3613], ["Mg", 0.8228, 0.9472, 0.1157], ["O", 0.5949, 0.8923, 0.589], ["Al", 0.4639, 0.5689, 0.1733], ["O", 0.7739, 0.2207, 0.1318], ["O", 0.6339, 0.2576, 0.3178], ["Mg", 0.8082, 0.2811, 0.9694], ["Al", 0.4035, 0.5236, 0.5035], ["O", 0.1368, 0.5528, 0.0008], ["O", 0.1473, 0.5509, 0.3205], ["O", 0.1819, 0.0595, 0.058], ["Mg", 0.7915, 0.0335, 0.8599], ["O", 0.3289, 0.5081, 0.1347], ["Mg", 0.3917, 0.7741, 0.3802]]}, "structure_after_r2scan": {"lattice_angstrom": [[11.799, -0.111, -0.035], [-0.111, 11.25, 0.372], [-0.035, 0.372, 11.775]], "sites_fractional": [["Mg", 0.7473, 0.875, 0.5981], ["O", 0.9521, 0.6123, 0.1487], ["Al", 0.0553, 0.6669, 0.0553], ["O", 0.346, 0.4735, 0.879], ["O", 0.5935, 0.3872, 0.9924], ["O", 0.9044, 0.9153, 0.7935], ["Mg", 0.4284, 0.0804, 0.8534], ["O", 0.2064, 0.8011, 0.41], ["O", 0.8854, 0.9684, 0.5126], ["Al", 0.3542, 0.0319, 0.5886], ["Mg", 0.5668, 0.9378, 0.7412], ["O", 0.7868, 0.5094, 0.4135], ["Al", 0.2945, 0.8306, 0.7883], ["Mg", 0.8222, 0.7778, 0.8768], ["Mg", 0.681, 0.1128, 0.2479], ["Al", 0.072, 0.4985, 0.6294], ["Al", 0.4828, 0.2343, 0.6578], ["O", 0.1513, 0.8421, 0.8247], ["O", 0.9671, 0.6951, 0.3942], ["Mg", 0.2832, 0.3684, 0.7506], ["O", 0.7986, 0.2805, 0.5491], ["Al", 0.1285, 0.2035, 0.2739], ["Al", 0.6191, 0.9504, 0.0117], ["Al", 0.4117, 0.5818, 0.7486], ["Al", 0.1141, 0.6718, 0.4133], ["O", 0.2783, 0.9064, 0.649], ["O", 0.8379, 0.3179, 0.792], ["Mg", 0.5174, 0.3594, 0.3808], ["O", 0.339, 0.923, 0.2264], ["O", 0.5062, 0.6487, 0.8525], ["O", 0.1233, 0.25, 0.9364], ["Al", 0.8801, 0.4812, 0.128], ["O", 0.3931, 0.9878, 0.4546], ["O", 0.9074, 0.3889, 0.2521], ["Mg", 0.034, 0.4215, 0.3589], ["O", 0.3904, 0.6726, 0.4963], ["O", 0.7577, 0.0871, 0.6979], ["O", 0.6147, 0.3016, 0.682], ["O", 0.3234, 0.7067, 0.9865], ["Mg", 0.6871, 0.5464, 0.2821], ["Al", 0.2867, 0.5542, 0.9896], ["Mg", 0.9123, 0.0283, 0.6606], ["Mg", 0.5628, 0.7074, 0.5159], ["O", 0.0049, 0.5552, 0.7453], ["O", 0.2601, 0.0646, 0.8432], ["Mg", 0.2615, 0.7407, 0.5773], ["Mg", 0.2913, 0.7868, 0.1283], ["Mg", 0.6385, 0.3462, 0.1586], ["O", 0.546, 0.633, 0.0547], ["O", 0.8512, 0.1397, 0.3324], ["O", 0.2721, 0.1538, 0.2973], ["O", 0.3377, 0.4279, 0.3826], ["O", 0.376, 0.1822, 0.0114], ["O", 0.0354, 0.1308, 0.6938], ["Mg", 0.0986, 0.9394, 0.1708], ["Al", 0.8409, 0.4304, 0.5326], ["Mg", 0.167, 0.0269, 0.7154], ["O", 0.3719, 0.4752, 0.6452], ["O", 0.4101, 0.2611, 0.7854], ["O", 0.1346, 0.3635, 0.6833], ["O", 0.5983, 0.0427, 0.8887], ["Mg", 0.6218, 0.4654, 0.6114], ["O", 0.7345, 0.5019, 0.1226], ["Mg", 0.3297, 0.0898, 0.1594], ["O", 0.7597, 0.703, 0.2831], ["Mg", 0.4508, 0.3289, 0.9311], ["Al", 0.2482, 0.4657, 0.2608], ["Mg", 1.0, 0.2437, 0.8102], ["O", 0.7515, 0.8897, 0.9818], ["Mg", 0.1011, 0.2387, 0.5743], ["Mg", 0.9182, 0.7449, 0.2378], ["O", 0.0773, 0.0255, 0.3221], ["O", 0.1108, 0.2681, 0.4086], ["Al", 0.5363, 0.9499, 0.4546], ["O", 0.1274, 0.773, 0.135], ["O", 0.9798, 0.9499, 0.0584], ["O", 0.1621, 0.3559, 0.2026], ["O", 0.2967, 0.683, 0.7406], ["O", 0.5567, 0.608, 0.6661], ["O", 0.7304, 0.593, 0.8779], ["O", 0.545, 0.5035, 0.4681], ["O", 0.9765, 0.7206, 0.9355], ["Mg", 0.7312, 0.1773, 0.4429], ["O", 0.5439, 0.468, 0.2385], ["Al", 0.4641, 0.7509, 0.9513], ["Al", 0.7518, 0.244, 0.6911], ["Al", 0.9313, 0.0067, 0.3719], ["Mg", 0.8538, 0.4957, 0.7891], ["O", 0.7796, 0.5062, 0.6407], ["O", 0.1439, 0.6174, 0.5548], ["O", 0.9216, 0.4047, 0.011], ["O", 0.9875, 0.4382, 0.5208], ["O", 0.8948, 0.1388, 0.9276], ["Al", 0.8225, 0.6602, 0.4224], ["Mg", 0.503, 0.861, 0.2043], ["O", 0.6568, 0.0247, 0.4007], ["Al", 0.6457, 0.5352, 0.9995], ["O", 0.4666, 0.0743, 0.6786], ["O", 0.6499, 0.9776, 0.1588], ["Al", 0.2366, 0.1476, 0.958], ["O", 0.0131, 0.1994, 0.1682], ["O", 0.4068, 0.7004, 0.2258], ["O", 0.4992, 0.8632, 0.0426], ["Al", 0.6341, 0.6663, 0.7763], ["Mg", 0.7136, 0.8581, 0.3408], ["O", 0.4467, 0.2605, 0.5139], ["O", 0.869, 0.911, 0.2717], ["Al", 0.8829, 0.2423, 0.2187], ["O", 0.4307, 0.8701, 0.8358], ["O", 0.6954, 0.8072, 0.7596], ["Mg", 0.0901, 0.672, 0.822], ["O", 0.735, 0.7495, 0.4955], ["O", 0.2414, 0.1321, 0.5722], ["Mg", 0.0214, 0.8905, 0.9105], ["Mg", 0.0841, 0.3717, 0.0488], ["Mg", 0.2958, 0.2457, 0.4382], ["Mg", 0.0217, 0.1184, 0.0301], ["Mg", 0.2413, 0.9815, 0.3682], ["O", 0.5403, 0.8279, 0.3649], ["Mg", 0.8275, 0.9562, 0.1118], ["O", 0.573, 0.8812, 0.5851], ["Al", 0.4616, 0.5757, 0.169], ["O", 0.764, 0.225, 0.1264], ["O", 0.6313, 0.2579, 0.314], ["Mg", 0.8122, 0.2782, 0.9649], ["Al", 0.398, 0.5155, 0.4984], ["O", 0.1377, 0.5532, 0.9934], ["O", 0.1483, 0.5569, 0.3224], ["O", 0.1842, 0.0633, 0.0787], ["Mg", 0.7898, 0.0243, 0.8568], ["O", 0.331, 0.5039, 0.1314], ["Mg", 0.3667, 0.777, 0.3622]]}, "run_times": ["r²SCAN and HSE06 on the channel's crystal in our DFT code (8 atoms): 8 s on 16 vCPUs (Intel Xeon).", "melt, quench and vibrations of the glass with PET-MAD, 6 runs (132 atoms): 1,480 to 3,333 s each on 4 vCPUs (AMD EPYC, Intel Xeon).", "r²SCAN relaxation of the glass in our DFT code, 6 runs (132 atoms): 103 to 296 s each on 16 vCPUs (AMD EPYC).", "levels of the glass in our DFT code, once with HSE06 and twice with dielectric-dependent PBE0, 6 runs (132 atoms): 271 to 443 s each on 16 vCPUs (AMD EPYC).", "melt and quench of the insulator on the channel with PET-MAD, 10 runs (301 atoms): 919 to 1,281 s each on 16 vCPUs (AMD EPYC, Intel Xeon).", "r²SCAN relaxation of the stack in our DFT code, 10 runs (397 atoms): 138 to 260 s each on 16 vCPUs (AMD EPYC, Intel Xeon)."]}